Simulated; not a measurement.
{"material": "amorphous Si₄₆B₃₇Ca₁₇ oxide", "family": "silicate glasses and oxynitrides", "design": {"base": "Si", "second": "Ca", "second_percent": 17, "third": "B", "third_percent": 37, "fourth": null, "fourth_percent": 0, "nitrogen": 0}, "nominal_atomic_percent": {"B": 13.99, "Ca": 6.43, "O": 62.19, "Si": 17.39}, "method": "One cell of this glass, which learned potentials quenched from the melt and DFT then relaxed. One cell's values scatter about the glass's. Springs kept the hot anions from pairing. So fast a quench leaves more disorder than a real glass has, and the composition may really crystallise or unmix. VASP then calculated the cells in r²SCAN+rVV10 at one k-point, without spin. A cell counts as relaxed if no force is over 0.15 eV/Å. A learned potential proposes how the ions follow a strain or a field, and directions in which it slides are pinned. That can leave one cell's modulus a fifth too high. The moduli are Voigt's averages, an upper bound. Neighbours are counted within 1.32 times the cation's usual distance to its three nearest anions, and their means are over the cations. The mean bond length averages each kind of bond's median. The formation energy is from the elements' crystals and molecules, whose runs had their own cutoff and k-meshes, with no correction. The electrons' responses are plain r²SCAN's. The spectrum is of independent electrons on a finer mesh, with the empty bands raised by HSE06's shift. Tauc's line is fitted where α is 30,000 to 200,000 per cm, and no gap is given where it ends well below the cells' lowest transitions. The index is at 633 nm, from ε∞ in a finite field, with that spectrum's dispersion.", "check_against_measurements": {"summary": "Against measurements on dense films and bulk glasses of oxides and oxynitrides, this method's mean error, and its root-mean-square error in a change, were: density 1% low and 5% (45 cases); Young's modulus 18% low and 21% (29 cases); index 1% high and 3% (34 cases); dielectric constant κ 3% low and 37% (76 cases); Tauc gap 13% low and 23% (31 cases, and 1 with no value). Over amorphous materials of all sorts, they were 1% high and 2% for 50 bond lengths, and 1% high and 13% for 53 coordination numbers. No formation energy or thermal conductivity was compared.", "properties": {"density": {"bar": "met", "least_change_taken_as_resolved": "12%"}, "Young's modulus": {"bar": "missed, with an error in a change of 21% (23% among films), against a bar of 11% and 64% for predicting no change", "least_change_taken_as_resolved": "26%"}, "refractive index": {"bar": "missed, with an error in a change of 4.1% among films, against a bar of 3.5% and 19% for predicting no change", "least_change_taken_as_resolved": "7%"}, "dielectric constant κ": {"bar": "missed, with an error in a change of 37% (45% among films), against a bar of 15% and 90% for predicting no change", "least_change_taken_as_resolved": "57%"}, "Tauc gap": {"bar": "missed, with an error in a change of 23%, against a bar of 9% and 39% for predicting no change", "least_change_taken_as_resolved": "26%"}, "mean bond length": {"bar": "missed, with an error in a change of 2.7% among films, against a bar of 2% and 22% for predicting no change", "least_change_taken_as_resolved": "4%"}, "mean coordination number": {"bar": "missed, with an error in a change of 13% (15% among films), against a bar of 10% and 69% for predicting no change", "least_change_taken_as_resolved": "17%"}}}, "atoms_in_the_cell": {"B": 14, "Ca": 7, "O": 64, "Si": 18}, "density_g_per_cm3": 2.336, "mean_coordination": 4.0, "mean_bond_length_angstrom": 1.752, "formation_energy_ev_per_atom": -2.871, "static_dielectric_constant": 5.697, "refractive_index": 1.53, "tauc_gap_ev": 7.237, "electronic_dielectric_constant": 2.311, "hse06_gap_between_levels_at_gamma_ev": 6.072, "failures": ["It gave no elastic constants. They came out unstable, which this method's noise can cause."], "structure_from_the_learned_potential": {"cubic_cell_side_angstrom": 11.21, "positions_angstrom": {"B": [[4.795, 0.671, 3.688], [1.786, 9.734, 6.119], [4.516, 9.667, 10.472], [4.697, 7.111, 10.707], [3.257, 2.552, 4.068], [5.638, 6.516, 6.94], [3.707, 6.434, 5.521], [5.315, 0.452, 6.234], [9.265, 10.409, 1.987], [4.17, 4.204, 5.359], [9.718, 1.875, 6.563], [2.922, 5.386, 9.904], [8.6, 5.72, 7.504], [9.995, 10.456, 8.626]], "Ca": [[7.84, 1.747, 9.867], [4.55, 1.522, 8.964], [1.336, 0.466, 4.285], [11.205, 2.237, 9.323], [7.653, 0.954, 3.699], [0.417, 9.974, 0.417], [2.06, 10.511, 8.692]], "O": [[3.505, 1.116, 3.734], [2.165, 6.126, 7.807], [1.398, 10.937, 6.479], [4.482, 8.311, 10.158], [4.701, 4.36, 1.216], [9.737, 2.273, 11.153], [2.854, 3.33, 2.942], [4.421, 3.068, 4.706], [2.04, 2.489, 4.979], [3.463, 1.014, 0.877], [0.762, 1.216, 0.848], [2.569, 5.75, 1.808], [0.827, 10.082, 2.615], [8.585, 9.997, 3.189], [3.692, 4.145, 6.663], [5.569, 0.392, 4.81], [10.808, 2.11, 5.7], [10.594, 9.064, 4.577], [9.639, 2.271, 7.813], [7.23, 2.907, 3.184], [8.47, 7.544, 4.411], [8.311, 9.75, 5.791], [1.125, 3.785, 7.11], [10.33, 9.249, 8.062], [1.918, 9.373, 4.78], [0.995, 7.412, 3.242], [5.577, 6.812, 0.492], [9.54, 9.682, 0.958], [0.07, 5.241, 2.049], [6.673, 7.041, 6.239], [2.117, 8.758, 7.073], [6.901, 5.407, 4.211], [9.548, 0.605, 2.077], [2.335, 3.391, 0.488], [8.671, 5.419, 6.166], [4.22, 0.785, 6.844], [5.759, 5.586, 7.928], [8.696, 10.926, 8.277], [5.477, 0.482, 2.493], [2.137, 1.483, 9.838], [6.484, 4.712, 10.404], [10.853, 11.14, 9.384], [4.392, 6.986, 6.559], [2.919, 4.19, 9.147], [4.246, 5.429, 4.759], [8.897, 7.007, 7.889], [4.897, 10.035, 0.546], [0.65, 7.446, 0.758], [10.734, 2.758, 2.538], [6.475, 0.092, 6.976], [4.136, 10.562, 9.556], [6.329, 2.937, 8.576], [0.062, 7.193, 6.79], [7.204, 5.084, 1.636], [0.234, 4.366, 4.564], [8.19, 4.82, 8.43], [5.966, 1.192, 11.067], [8.751, 1.039, 5.947], [1.597, 8.758, 10.043], [4.088, 5.997, 10.135], [9.144, 4.717, 3.361], [2.379, 6.726, 5.364], [10.902, 7.065, 9.46], [1.743, 5.872, 10.35]], "Si": [[8.036, 11.007, 6.774], [1.674, 7.224, 6.738], [2.222, 1.787, 0.21], [10.348, 7.649, 8.066], [1.111, 6.448, 1.961], [6.626, 4.486, 8.804], [10.642, 4.266, 3.143], [3.151, 4.223, 1.661], [5.965, 5.221, 0.639], [1.008, 7.321, 10.371], [10.438, 1.765, 1.282], [0.757, 8.926, 3.698], [7.561, 4.429, 3.077], [8.985, 9.061, 4.48], [5.003, 0.426, 0.878], [2.489, 4.546, 7.629], [0.766, 3.243, 5.594], [7.72, 6.35, 5.206]]}}, "structure_relaxed_by_dft": {"cubic_cell_side_angstrom": 11.172, "positions_angstrom": {"B": [[4.716, 0.634, 3.703], [1.74, 9.746, 6.063], [4.559, 9.655, 10.442], [4.748, 7.099, 10.646], [3.211, 2.507, 4.07], [5.648, 6.455, 6.916], [3.717, 6.398, 5.48], [5.219, 0.403, 6.258], [9.2, 10.384, 1.966], [4.151, 4.154, 5.328], [9.647, 1.875, 6.554], [2.974, 5.388, 9.853], [8.605, 5.693, 7.501], [9.948, 10.438, 8.604]], "Ca": [[7.857, 1.678, 9.86], [4.554, 1.569, 8.956], [1.194, 0.504, 4.217], [11.168, 2.276, 9.313], [7.562, 0.903, 3.712], [0.352, 9.966, 0.339], [2.138, 10.521, 8.603]], "O": [[3.42, 1.066, 3.727], [2.128, 6.106, 7.739], [1.308, 10.933, 6.43], [4.541, 8.306, 10.103], [4.688, 4.338, 1.22], [9.714, 2.28, 11.157], [2.829, 3.314, 2.952], [4.402, 2.997, 4.702], [2.004, 2.464, 4.987], [3.467, 1.024, 0.873], [0.771, 1.211, 0.862], [2.567, 5.746, 1.821], [0.779, 10.052, 2.537], [8.512, 9.944, 3.16], [3.64, 4.115, 6.619], [5.474, 0.343, 4.833], [10.712, 2.129, 5.666], [10.538, 9.094, 4.545], [9.596, 2.254, 7.813], [7.241, 2.856, 3.159], [8.466, 7.495, 4.396], [8.24, 9.718, 5.764], [1.091, 3.746, 7.126], [10.304, 9.247, 8.022], [1.882, 9.389, 4.721], [0.939, 7.389, 3.226], [5.596, 6.778, 0.492], [9.427, 9.707, 0.891], [0.072, 5.21, 2.017], [6.674, 7.007, 6.218], [2.111, 8.76, 7.01], [6.886, 5.345, 4.215], [9.539, 0.604, 2.128], [2.318, 3.394, 0.492], [8.659, 5.366, 6.166], [4.12, 0.714, 6.886], [5.785, 5.497, 7.876], [8.631, 10.877, 8.262], [5.435, 0.486, 2.521], [2.128, 1.489, 9.798], [6.463, 4.64, 10.375], [10.781, 11.133, 9.383], [4.394, 6.916, 6.54], [2.939, 4.184, 9.11], [4.241, 5.376, 4.723], [8.88, 6.996, 7.852], [4.937, 10.008, 0.564], [0.652, 7.429, 0.729], [10.759, 2.733, 2.588], [6.399, 0.072, 6.987], [4.171, 10.572, 9.548], [6.379, 2.872, 8.534], [0.058, 7.203, 6.706], [7.206, 5.047, 1.639], [0.266, 4.393, 4.572], [8.219, 4.805, 8.454], [5.978, 1.218, 11.063], [8.663, 1.045, 5.947], [1.621, 8.771, 9.979], [4.143, 5.996, 10.046], [9.132, 4.688, 3.375], [2.397, 6.729, 5.303], [10.914, 7.052, 9.381], [1.809, 5.896, 10.308]], "Si": [[7.96, 10.961, 6.768], [1.674, 7.224, 6.669], [2.218, 1.787, 0.212], [10.329, 7.649, 8.002], [1.1, 6.435, 1.941], [6.656, 4.425, 8.779], [10.636, 4.258, 3.152], [3.139, 4.212, 1.676], [5.966, 5.182, 0.643], [1.044, 7.326, 10.309], [10.417, 1.764, 1.323], [0.728, 8.917, 3.647], [7.558, 4.384, 3.073], [8.929, 9.029, 4.458], [5.007, 0.439, 0.896], [2.461, 4.524, 7.605], [0.737, 3.235, 5.595], [7.719, 6.298, 5.194]]}}, "run_times": ["melt and quench on the learned potential PET-MAD-S 1.6 (with VASP's single points, to correct its pressure), 6 runs (98 to 103 atoms): 6,354 to 7,824 s each on 4 vCPUs (AMD EPYC).", "r²SCAN+rVV10 relaxation in VASP, 6 runs (98 to 103 atoms): 455 to 2,416 s each on 16 vCPUs (AMD EPYC, Intel Xeon).", "r²SCAN response to a field in VASP, 4 runs (98 to 103 atoms): 869 to 2,074 s each on 16 vCPUs (AMD EPYC, Intel Xeon).", "r²SCAN response to a field in VASP (again, by damped steps, as the Born charges had missed their sum rule), 3 runs (98 to 103 atoms): 1,035 to 2,236 s each on 16 vCPUs (AMD EPYC, Intel Xeon).", "r²SCAN+rVV10 force constants in VASP, 4 runs (98 to 103 atoms): 527 to 824 s each on 16 vCPUs (AMD EPYC, Intel Xeon).", "r²SCAN+rVV10 elastic constants in VASP, 4 runs (98 to 101 atoms): 921 to 1,327 s each on 16 vCPUs (AMD EPYC).", "HSE06 levels in VASP, 4 runs (98 to 103 atoms): 157 to 191 s each on 16 vCPUs (AMD EPYC, Intel Xeon).", "r²SCAN optical spectrum in VASP, 4 runs (98 to 103 atoms): 453 to 786 s each on 16 vCPUs (AMD EPYC, Intel Xeon).", "r²SCAN+rVV10 elastic constants in VASP, with no result, 2 runs: 1,117 to 1,319 s each on 16 vCPUs (AMD EPYC, Intel Xeon)."]}